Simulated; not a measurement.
{"formula": "BaNbF6", "space_group": "P-1", "property": "orbital make-up of the electronic states", "method": {"name": "r²SCAN, with Löwdin's projections of the states", "program": "our DFT code", "known_error": "In our tests on 61 crystals, our DFT code and VASP agreed within 0.05 eV on a centre and 1 point on a share nine times in ten, but another choice of orbitals often changes a share by 10 to 60% of itself, and typically moves a centre by 0.1 eV, or by 0.3 for an early metal's d and 0.7 for a metal's p."}, "notes": ["Our DFT code projects the states on free atoms' orbitals, made orthogonal by Löwdin's method, and our own script averages over energy, so counts and shares are approximate.", "A shell's centre is the mean energy of the middle 80% of its filled states, over all its element's atoms, and its marks are the means around their 10% and 90% points. Its count includes its share of the bonds, so a formally empty shell has one too.", "What a shell has below the lowest energy that is counted, as in the 2s bands of N, O and F, is left out, so its count can be short.", "Energies are from the valence-band top, and states are counted down to −12 eV, or −17 for Ba 5p. A shell may have gaps between its marks, so its centre is a mean and needn't be a level. Weight in a distant band can pull a mark far out, and the centre too.", "The shares of the highest filled and the lowest empty state are means over any states that are degenerate with them. Those within 0.3 eV can differ, since a flatter band nearby can outweigh that state.", "The rest of the states lies in shells that aren't named, such as most elements' outer s, or in no orbital, as between the atoms. Most metals' empty p shells aren't projected on, so their neighbours' counts and shares take in part of that weight.", "The empty d shell of Ba is projected on for the shares, and not for the counts.", "The d shell of Ba is wide enough to take in part of the neighbours' states, so its weight in the filled states can be too high.", "These states are calculated without spin–orbit coupling, which would split Ba 5p.", "The remaining notes are on the crystal's structure and ground state.", "r²SCAN can choose the wrong magnetic order, or give one to a crystal that really has none."], "caution": "The crystal's structure or ground state is in some doubt; see the notes after the results.", "structure": {"cell": {"a": 4.82, "b": 4.842, "c": 5.17, "alpha": 83.63, "beta": 97.1, "gamma": 82.55}, "sites": [["Ba", "1a", 0, 0, 0], ["Nb", "1h", 0.5, 0.5, 0.5], ["F", "2i", 0.1668, 0.728, 0.5734], ["F", "2i", 0.26, 0.4397, 0.1693], ["F", "2i", 0.435, 0.1632, 0.739]], "relaxed_in": "r²SCAN", "starting_structure": "a calculated one from the Alexandria database"}, "values": {"filled_shells": {"Ba 5p": {"electrons_per_atom": 6.0, "centre_eV": -13.31, "lower_mark_eV": -13.4, "upper_mark_eV": -12.3}, "Nb 4d": {"electrons_per_atom": 2.5, "centre_eV": -5.59, "lower_mark_eV": -8.3, "upper_mark_eV": 0.0}, "F 2p": {"electrons_per_atom": 5.6, "centre_eV": -6.44, "lower_mark_eV": -7.9, "upper_mark_eV": -5.4}}, "shares_within_0.3_eV_of_the_valence_band_top_percent": {"Nb 4d": 76, "F 2p": 19, "Ba 5d": 1, "the rest": 4}, "shares_within_0.3_eV_of_the_conduction_band_bottom_percent": {"Nb 4d": 78, "F 2p": 18, "Ba 5d": 1, "the rest": 4}, "shares_of_the_highest_filled_state_percent": {"Nb 4d": 75, "F 2p": 20, "the rest": 4}, "shares_of_the_lowest_empty_state_percent": {"Nb 4d": 81, "F 2p": 16, "Ba 5d": 2, "the rest": 1}}, "ground_state": {"method": "r²SCAN", "program": "our DFT code", "energy_above_hull_meV_per_atom": 33, "magnetic_order": "antiferromagnetic", "kind_of_order_is_decided_in_this_method": false}, "notes_on_the_results": {"notes": ["The highest energy at which Ba 5p holds most of the states is −13.16 eV, and the next band begins 4.30 eV above that.", "The remaining notes are on the crystal's structure and ground state.", "The crystal's relaxation moved far from the starting structure.", "The magnetic order is undecided, since the lowest states are too close to rank with confidence.", "The gap depends on the order: in r²SCAN and on the same k-points, another state, with a net moment of 1.0 μB per formula unit, has a gap that is 0.08 eV narrower.", "Without a U, the gap in r²SCAN of a compound with moments on an open d shell can be several times too narrow."]}, "run_times": {"this_property": ["Our DFT code, r²SCAN single point with density of states, 2 runs (16 atoms, 120 k-points, 864-point k-mesh for the density of states, spin-polarised): 57 to 63 s each on 16 vCPUs.", "Of these, the runs added for the analysis of the shells (methods run: r²SCAN) used 15 vCPU-minutes.", "Of these, the runs added for the analysis of the band edges (methods run: r²SCAN) used 17 vCPU-minutes.", "A calculation may also rest on runs that weren't added for it."]}}